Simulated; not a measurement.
{"formula": "Cs4NaCe3Se8", "space_group": "R-3m", "property": "plasma frequency and Fermi velocity", "method": {"name": "r²SCAN+rVV10", "program": "The DFT code and BoltzTraP2 26.3.1", "known_error": "In our tests on 28 metals, its plasma frequencies missed the measured ones by 13% in the median and were mostly too high, most of all in the magnets Fe and FeSn, at 1.7 and 2.6 times the measured."}, "notes": ["BoltzTraP2 interpolated the bands from 146 irreducible k-points. The sums over the Fermi surface are at 300 K, without spin–orbit coupling. The plasma frequency is Drude's, unscreened. All electrons are taken to have one mean free path λ, which isn't calculated. Correlations that make electrons heavier are left out.", "These are the figures of the magnetic order that is given, and can change much with that order.", "Where Ce's 4f states lie at the Fermi level, their correlation can make the real velocity and plasma frequency far lower.", "The remaining notes are on the crystal's structure and ground state.", "r²SCAN leaves the 4f electron of trivalent Ce at the Fermi level, which can make an insulator a metal. A partly filled 4f shell has several states in r²SCAN, and a calculation can end in one that is up to 0.1 eV per atom above the lowest.", "r²SCAN+rVV10 can give a metal moments that are too large, or that the real one lacks, and can choose the wrong order."], "caution": "Some of these results are doubtful; see the notes after them.", "values": {"plasma_frequency_eV": 0.08, "rms_fermi_velocity_1e5_m_per_s": 0.08, "resistivity_times_mean_free_path_1e-16_ohm_m2": 627, "lowest_plasma_frequency_eV": 0.02, "highest_plasma_frequency_eV": 0.1, "resistivity_times_mean_free_path_along_best_axis_1e-16_ohm_m2": 436, "resistivity_times_mean_free_path_along_worst_axis_1e-16_ohm_m2": null, "spin_polarisation_of_current_percent": 100}, "structure": {"cell": {"a": 8.677, "c": 24.764}, "sites": [["Cs", "3a", 0, 0, 0], ["Cs", "9e", 0.5, 0, 0], ["Na", "3b", 0, 0, 0.5], ["Ce", "9d", 0.5, 0, 0.5], ["Se", "6c", 0, 0, 0.23], ["Se", "18h", 0.1585, 0.8415, 0.1047]], "relaxed_in": "r²SCAN+rVV10", "starting_structure": "a calculated one from the Alexandria database"}, "ground_state": {"method": "r²SCAN+rVV10", "program": "dft", "energy_above_hull_meV_per_atom": 17, "magnetic_order": "ferromagnetic", "kind_of_order_is_decided_in_this_method": false}, "notes_on_the_results": {"notes": ["The plasma frequency is 0.10 eV in the ab plane and 0.02 along c, with a root mean square of 0.08.", "The resistivity times λ is 436 × 10⁻¹⁶ Ω m² in the ab plane and 5100 along c, with a harmonic mean of 627. A product of over 999 isn't given as a value, since it is only rough, and the k-mesh's noise can make it far too low.", "The mean plasma frequency is 0.08 eV for the majority spin and 0.00 eV for the minority spin, which add in squares. In these sums the two spins have 1.46 and 0.00 states per eV and atom. With one relaxation time, the current's spin polarisation is 100%, in favour of the majority spin.", "A plasma frequency under 0.2 eV may be mostly the k-mesh's noise.", "The remaining notes are on the crystal's structure and ground state.", "The magnetic order is undecided, since the lowest states are too close to rank with confidence.", "The ground state's Fermi level lies less than 0.1 eV above a gap of about 0.6 eV, with 1 electron between them for every 16 atoms, and less than 0.1 eV below a gap of about 0.4 eV, with 2 holes between them for every 16 atoms."]}, "run_times": {"this_property": ["r²SCAN+rVV10 single point with band energies, 5 runs (16 atoms, 8×8×8 k-mesh, spin-polarised): from 1.8 min (bands at 24 k-points) to 4.7 min (bands at 320 k-points) on 16 vCPUs (Intel Xeon), summing to 15 min.", "BoltzTraP2, band interpolation and Boltzmann transport, 3 runs (16 atoms, 6 bands): from 3 s (24 irreducible k-points) to 3 s (146 irreducible k-points) on 4 vCPUs (AMD EPYC), summing to 9 s.", "Together these used 4.0 vCPU-hours."]}}